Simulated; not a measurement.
{"material": "amorphous As₃₅Ge₂₃Ag₅Se₃₇", "nominal_atomic_percent": {"Ag": 5.0, "As": 35.0, "Ge": 23.0, "Se": 37.0}, "how_its_cells_were_made": "The learned potential PET-MAD-S 1.6 cooled 6 melts of about 100 atoms (starting temperature 1000 to 1100 K) at 7.9 to 8.9 K/ps, under 1 GPa and with its pressure corrected to DFT's, to 45% of their starting temperature, and then to 300 K in a few ps. VASP, in r²SCAN+rVV10 without spin, then relaxed each glass's atoms and volume at 0 K. The melts were cooled under a load, which was chosen to bring six trial glasses near their measured densities. So fast a quench leaves more disorder than a real glass has, and the composition may really crystallise or unmix.", "cell": "Number 4 of 6. One cell's values scatter about the glass's.", "atoms_in_the_cell": {"Ag": 5, "As": 35, "Ge": 23, "Se": 37}, "structure": {"method": "A learned potential's quench, last relaxed in r²SCAN+rVV10 by our DFT code.", "cubic_cell_side_angstrom": 13.779, "positions_angstrom": {"Ag": [[6.36, 7.07, 13.05], [11.45, 8.71, 4.09], [11.26, 0.87, 13.61], [8.4, 2.19, 9.89], [13.72, 3.02, 10.96]], "As": [[6.1, 7.11, 5.9], [2.9, 8.64, 4.09], [12.64, 7.48, 0.17], [3.24, 11.82, 10.14], [0.48, 10.38, 9.7], [8.09, 4.4, 3.4], [7.64, 2.43, 5.02], [9.98, 2.22, 5.93], [5.65, 5.43, 10.6], [1.69, 4.83, 9.98], [12.07, 9.4, 10.32], [9.07, 8.99, 1.06], [1.57, 12.94, 5.61], [0.93, 2.31, 0.77], [1.77, 8.88, 11.26], [4.03, 9.92, 11.59], [3.79, 3.79, 10.72], [9.68, 4.55, 6.74], [10.03, 5.5, 4.53], [6.25, 9.7, 5.91], [10.72, 7.27, 1.75], [9.51, 5.25, 0.88], [1.86, 11.97, 3.33], [13.18, 6.98, 7.86], [0.21, 9.05, 1.57], [1.36, 1.42, 4.62], [12.86, 7.06, 10.48], [0.89, 9.34, 5.4], [8.0, 10.31, 7.61], [2.65, 0.48, 2.71], [10.82, 10.6, 0.31], [3.92, 10.9, 4.17], [11.07, 3.26, 1.16], [13.06, 3.94, 13.58], [13.39, 0.32, 1.23]], "Ge": [[2.43, 7.15, 9.31], [1.71, 3.64, 7.8], [1.64, 9.1, 7.87], [11.23, 13.24, 8.85], [3.64, 7.16, 1.62], [8.55, 12.98, 12.74], [0.61, 13.46, 11.03], [7.9, 10.28, 11.4], [12.97, 1.11, 3.46], [5.84, 10.93, 2.46], [4.06, 4.13, 0.19], [9.4, 8.27, 7.55], [1.13, 10.21, 13.37], [3.99, 0.69, 8.12], [11.68, 8.91, 7.96], [12.91, 12.86, 6.7], [7.48, 2.33, 0.81], [4.18, 12.75, 6.18], [10.74, 5.91, 10.44], [6.16, 6.04, 3.61], [4.75, 2.97, 8.56], [11.99, 4.87, 7.45], [6.07, 13.48, 2.76]], "Se": [[9.69, 4.73, 12.2], [3.71, 7.38, 5.96], [4.12, 4.92, 2.87], [6.56, 11.7, 12.76], [9.17, 7.71, 5.17], [8.78, 6.79, 9.34], [8.68, 1.5, 12.37], [4.76, 7.11, 9.1], [9.66, 12.6, 1.08], [13.41, 11.84, 12.69], [11.96, 3.37, 3.41], [3.76, 6.44, 12.91], [1.64, 1.37, 8.63], [9.31, 0.81, 7.86], [6.41, 4.22, 13.39], [9.74, 11.78, 11.05], [11.63, 13.35, 4.68], [5.56, 0.81, 0.69], [1.75, 1.53, 12.42], [5.02, 13.38, 10.02], [12.08, 0.7, 10.87], [8.19, 0.58, 3.62], [8.66, 8.25, 12.52], [6.67, 9.64, 9.51], [4.55, 0.88, 4.27], [3.4, 10.82, 13.77], [6.09, 7.78, 1.98], [13.52, 7.3, 5.04], [12.24, 10.57, 2.31], [11.86, 10.59, 6.3], [3.74, 4.02, 6.66], [7.6, 10.65, 4.22], [3.62, 10.57, 8.02], [0.19, 5.72, 1.12], [11.51, 3.81, 9.55], [6.87, 4.01, 8.81], [13.64, 3.64, 6.28]]}}, "density": {"method": "The volume that VASP's r²SCAN+rVV10 gave after the learned potential's quench.", "known_error": "It was about 4% under the measured density in 32 chalcogenide glasses and films.", "g_per_cm3": 4.92}, "thermal_conductivity": {"method": "Calculated by the harmonic theory of Allen and Feldman, in r²SCAN+rVV10 without spin, by our plane-wave PAW DFT code. That relaxed the cell's atoms again at its volume, to 0.003 eV/Å, and found its force constants by perturbation theory, at 420 eV and Γ. They were interpolated to 4×4×4 wavevectors. The long-ranged forces of the Born charges are left out in this cell, where the filled and empty levels at that k-point, which may be a defect's, lie within 0.5 eV, and the levels there are smeared by 0.05 eV. A mode's diffusivity sums its couplings to the others by the heat flux, and we gave that sum's delta function a Gaussian's standard deviation of 0.41 meV, which is four spacings of the lower half of the modes. The modes have Bose–Einstein statistics, and the structure is frozen at every temperature. Anharmonicity, the long free paths of sound waves, any electrons' heat and a film's interfaces are left out.", "known_error": "It usually reads low, and it failed its check on changes. For about 35 chalcogenide glasses and films at room temperature, it gave a median of about 0.75 of the measured value, and 0.6 to 1.15 for eight in ten. Most bulk selenides read about 0.7, as did Ge₂Sb₂Te₅, the best-measured film, while one laboratory's films and two Te-rich glasses mostly read high. It followed the changes among bulk Ge–Ga–Se glasses, but among like tellurides it did worse than assuming none. Other temperatures are unchecked, and many such glasses soften or crystallise below 600 K.", "at_300_k_w_per_m_k": 0.186, "along_x_y_and_z_at_300_k_w_per_m_k": [0.158, 0.209, 0.19], "by_temperature_w_per_m_k": {"100 K": 0.166, "150 K": 0.177, "200 K": 0.182, "250 K": 0.184, "300 K": 0.186, "400 K": 0.187, "500 K": 0.188, "600 K": 0.188}}, "run_times": ["r²SCAN+rVV10 relaxation, perturbation theory and Allen–Feldman sums in our DFT code (100 atoms): 2,911 s on 16 vCPUs (AMD EPYC)."]}